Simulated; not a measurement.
{"formula": "K3Cu3Th2S7", "space_group": "Cmcm", "property": "the gap in a hybrid made for molecules, with unscreened exchange at long range", "method": {"name": "a long-range corrected hybrid, starting from the crystal as relaxed in r²SCAN", "program": "dft", "settings": {"hybrid": "LC-wPBE"}, "run_in": "LC-ωPBE", "as_run": ["The DFT code calculated the crystal as relaxed in r²SCAN, with no atom moved, in LC-ωPBE, which has no exact exchange at short range and 100% at long range, on PBE."], "in_general": "CAM-B3LYP (Yanai et al., 2004) and LC-ωPBE (Vydrov and Scuseria, 2006) lack a crystal's screening. Spin–orbit coupling and zero-point motion are left out. Allowing for those, in our tests CAM-B3LYP's gaps were 1 to 3 eV too wide in semiconductors and main-group oxides, and LC-ωPBE's 4 to 5, reaching 5 and 7 with partly filled d shells. CAM-B3LYP was within about 1 eV in alkali halides and alkaline-earth fluorides. The DFT code gives the levels and the moments. Our own scripts find the band edges, taking levels between the k-mesh's points from a like hybrid of shorter range.", "caveats": ["Its structure was published in Pbcn, which lies within 0.1 Å of Cmcm, the group used here."]}, "notes": ["The DFT code calculated the crystal as relaxed in r²SCAN, with no atom moved, in LC-ωPBE, which has no exact exchange at short range and 100% at long range, on PBE."], "structure": {"cell": {"a": 4.057, "b": 14.172, "c": 24.698}, "sites": [["K", "4c", 0, 0.0693, 0.25], ["K", "8f", 0, 0.454, 0.5618], ["Cu", "4c", 0, 0.3417, 0.25], ["Cu", "8f", 0, 0.2627, 0.0372], ["Th", "8f", 0, 0.1904, 0.6418], ["S", "4c", 0, 0.7496, 0.25], ["S", "8f", 0, 0.1427, 0.532], ["S", "8f", 0, 0.1819, 0.1196], ["S", "8f", 0, 0.4346, 0.1728]], "relaxed_in": "r²SCAN", "starting_structure": "a calculated one from the Materials Project"}, "values": {"band_gap_by_LC-ωPBE_in_eV": 7.03}, "notes_on_the_results": {"notes": ["Band gap (LC-ωPBE): 7.03 eV, direct, at the zone-boundary point k = (0, 1, 0). r²SCAN's own gap is 1.61 eV, and direct. Here k is in the reciprocal axes of the conventional cell."]}, "run_times": {"this_calculation": ["LC-ωPBE single point (30 atoms, 20 k-points): 4.8 min on 32 vCPUs (Intel Xeon).", "The DFT code, double-range-separated hybrid single point with band energies (30 atoms, 20 k-points, bands at 2 k-points): 7.7 min on 32 vCPUs (Intel Xeon).", "Together these used 6.6 vCPU-hours."]}}